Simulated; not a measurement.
{"material": "amorphous Zr₈₄Al₁₆ oxide", "family": "amorphous high-κ oxides", "design": {"base": "Zr", "second": "Al", "second_percent": 16, "third": null, "third_percent": 0, "fourth": null, "fourth_percent": 0, "nitrogen": 0}, "nominal_atomic_percent": {"Al": 5.48, "O": 65.75, "Zr": 28.77}, "method": "One cell of this glass, which learned potentials quenched from the melt and DFT then relaxed. One cell's values scatter about the glass's. Springs kept the hot anions from pairing. So fast a quench leaves more disorder than a real glass has, and the composition may really crystallise or unmix. VASP then calculated the cells in r²SCAN+rVV10 at one k-point, without spin. A cell counts as relaxed if no force is over 0.15 eV/Å. A learned potential proposes how the ions follow a strain or a field, and directions in which it slides are pinned. That can leave one cell's modulus a fifth too high. The moduli are Voigt's averages, an upper bound. Neighbours are counted within 1.32 times the cation's usual distance to its three nearest anions, and their means are over the cations. The mean bond length averages each kind of bond's median. The formation energy is from the elements' crystals and molecules, whose runs had their own cutoff and k-meshes, with no correction. The electrons' responses are plain r²SCAN's. The spectrum is of independent electrons on a finer mesh, with the empty bands raised by HSE06's shift. Tauc's line is fitted where α is 30,000 to 200,000 per cm, and no gap is given where it ends well below the cells' lowest transitions. The index is at 633 nm, from ε∞ in a finite field, with that spectrum's dispersion.", "check_against_measurements": {"summary": "Against measurements on dense films and bulk glasses of oxides and oxynitrides, this method's mean error, and its root-mean-square error in a change, were: density 1% low and 5% (45 cases); Young's modulus 18% low and 21% (29 cases); index 1% high and 3% (34 cases); dielectric constant κ 3% low and 37% (76 cases); Tauc gap 13% low and 23% (31 cases, and 1 with no value). Over amorphous materials of all sorts, they were 1% high and 2% for 50 bond lengths, and 1% high and 13% for 53 coordination numbers. No formation energy or thermal conductivity was compared.", "properties": {"density": {"bar": "met", "least_change_taken_as_resolved": "12%"}, "Young's modulus": {"bar": "missed, with an error in a change of 21% (23% among films), against a bar of 11% and 64% for predicting no change", "least_change_taken_as_resolved": "26%"}, "refractive index": {"bar": "missed, with an error in a change of 4.1% among films, against a bar of 3.5% and 19% for predicting no change", "least_change_taken_as_resolved": "7%"}, "dielectric constant κ": {"bar": "missed, with an error in a change of 37% (45% among films), against a bar of 15% and 90% for predicting no change", "least_change_taken_as_resolved": "57%"}, "Tauc gap": {"bar": "missed, with an error in a change of 23%, against a bar of 9% and 39% for predicting no change", "least_change_taken_as_resolved": "26%"}, "mean bond length": {"bar": "missed, with an error in a change of 2.7% among films, against a bar of 2% and 22% for predicting no change", "least_change_taken_as_resolved": "4%"}, "mean coordination number": {"bar": "missed, with an error in a change of 13% (15% among films), against a bar of 10% and 69% for predicting no change", "least_change_taken_as_resolved": "17%"}}}, "known_limit": "In the comparison with measurements, five of nine films with much La or Zr had a calculated κ of 1.6 to 1.8 times the measured one, though two of LaLuO₃ had a third too little. So a rise in κ that comes from adding either may not be real.", "atoms_in_the_cell": {"Al": 6, "O": 65, "Zr": 28}, "density_g_per_cm3": 5.055, "youngs_modulus_gpa": 118.778, "mean_coordination": 6.059, "mean_bond_length_angstrom": 2.086, "formation_energy_ev_per_atom": -3.565, "static_dielectric_constant": 21.334, "refractive_index": 2.103, "tauc_gap_ev": 5.292, "bulk_modulus_gpa": 117.038, "shear_modulus_gpa": 44.625, "electronic_dielectric_constant": 4.279, "hse06_gap_between_levels_at_gamma_ev": 5.122, "failures": [], "structure_from_the_learned_potential": {"cubic_cell_side_angstrom": 10.725, "positions_angstrom": {"Al": [[1.289, 5.616, 10.181], [8.441, 1.716, 6.777], [5.825, 8.266, 1.138], [10.445, 7.494, 1.421], [4.089, 2.161, 4.952], [7.901, 9.744, 1.957]], "O": [[1.088, 4.891, 3.848], [4.818, 3.639, 8.964], [0.049, 2.109, 4.408], [7.716, 10.641, 3.542], [8.203, 2.116, 5.106], [9.492, 7.263, 10.563], [8.687, 1.993, 9.574], [6.094, 6.084, 8.793], [7.716, 8.421, 8.469], [9.848, 2.701, 1.822], [7.28, 2.584, 2.573], [9.861, 2.774, 7.004], [6.159, 6.648, 0.554], [3.686, 5.734, 1.602], [2.522, 2.72, 4.328], [0.919, 6.228, 1.05], [6.184, 9.842, 6.017], [9.822, 6.626, 2.879], [9.882, 5.806, 5.895], [5.755, 1.494, 5.017], [6.632, 4.168, 10.597], [4.122, 8.568, 1.319], [3.98, 2.319, 6.731], [7.005, 7.223, 6.001], [3.598, 10.368, 7.429], [4.044, 3.111, 0.878], [6.532, 8.68, 2.717], [1.474, 7.695, 5.102], [4.129, 5.163, 6.698], [1.698, 2.726, 8.737], [1.715, 8.669, 7.699], [8.682, 0.589, 1.25], [10.574, 0.042, 3.037], [9.511, 8.949, 1.834], [0.327, 1.424, 10.303], [4.396, 7.779, 6.553], [6.875, 2.09, 7.594], [6.676, 4.478, 6.179], [1.813, 0.933, 1.678], [6.524, 1.447, 10.647], [8.536, 4.662, 8.827], [9.982, 8.138, 7.12], [4.906, 0.557, 2.48], [1.13, 9.213, 10.363], [4.766, 3.649, 4.067], [9.123, 4.318, 3.967], [4.19, 8.214, 9.438], [8.754, 4.844, 1.004], [8.554, 0.063, 7.322], [1.677, 3.666, 1.774], [1.16, 10.168, 5.049], [6.934, 9.46, 0.39], [0.686, 6.55, 8.835], [5.898, 10.274, 8.637], [1.376, 4.71, 6.742], [8.999, 8.359, 4.709], [6.683, 5.557, 3.87], [2.888, 5.075, 9.694], [3.499, 0.386, 4.823], [3.645, 6.155, 4.079], [4.0, 8.769, 4.071], [0.35, 4.132, 10.418], [3.281, 0.714, 10.162], [9.534, 10.026, 9.887], [1.216, 8.394, 2.346]], "Zr": [[2.897, 9.245, 5.837], [5.353, 0.734, 7.045], [10.32, 2.96, 8.964], [6.639, 4.113, 8.146], [3.039, 4.412, 3.139], [2.84, 9.6, 9.203], [10.717, 10.64, 0.874], [8.475, 6.304, 4.437], [7.665, 0.006, 9.579], [0.791, 6.719, 6.761], [10.368, 8.418, 9.074], [7.891, 5.975, 10.31], [5.648, 10.203, 3.957], [8.023, 2.814, 0.697], [4.734, 5.041, 10.681], [5.218, 6.138, 5.422], [5.65, 8.029, 8.134], [3.147, 3.856, 7.798], [4.765, 1.254, 0.701], [0.022, 3.939, 5.347], [8.136, 8.938, 6.502], [1.641, 0.993, 3.745], [3.111, 7.592, 2.624], [6.796, 3.469, 4.34], [0.057, 8.846, 3.945], [10.545, 4.611, 2.13], [1.955, 2.482, 0.148], [9.042, 1.5, 3.333]]}}, "structure_relaxed_by_dft": {"cubic_cell_side_angstrom": 10.726, "positions_angstrom": {"Al": [[1.178, 5.573, 10.13], [8.398, 1.794, 6.782], [5.716, 8.391, 1.088], [10.313, 7.436, 1.451], [4.152, 2.21, 4.931], [7.851, 9.781, 1.952]], "O": [[1.162, 4.796, 3.89], [4.811, 3.633, 9.061], [0.173, 2.119, 4.424], [7.699, 10.67, 3.536], [8.269, 2.105, 5.085], [9.277, 7.245, 10.667], [8.772, 2.001, 9.569], [5.967, 6.126, 8.906], [7.785, 8.379, 8.436], [9.9, 2.676, 1.82], [7.342, 2.584, 2.547], [9.89, 2.777, 7.0], [6.042, 6.761, 0.579], [3.588, 5.807, 1.575], [2.731, 2.576, 3.986], [0.745, 6.165, 0.997], [6.173, 9.857, 5.999], [9.856, 6.634, 2.998], [9.944, 5.82, 5.953], [5.812, 1.578, 4.979], [6.515, 4.236, 0.228], [4.0, 8.653, 1.284], [3.947, 2.372, 6.698], [6.997, 7.238, 6.015], [3.565, 10.37, 7.509], [3.976, 3.122, 0.957], [6.448, 8.748, 2.676], [1.48, 7.648, 5.041], [4.652, 5.017, 6.844], [1.917, 2.598, 8.774], [1.918, 8.476, 7.617], [8.715, 0.588, 1.271], [10.565, 10.703, 3.104], [9.437, 8.93, 1.855], [0.443, 1.225, 10.243], [4.415, 7.697, 6.509], [6.82, 2.16, 7.564], [7.105, 4.558, 6.019], [1.737, 0.875, 1.706], [6.576, 1.547, 10.607], [8.209, 4.732, 8.838], [10.033, 8.265, 7.093], [4.884, 0.619, 2.484], [0.997, 9.098, 10.276], [4.806, 3.832, 4.253], [9.183, 4.304, 3.981], [4.228, 8.254, 9.428], [8.816, 4.828, 1.006], [8.542, 0.13, 7.321], [1.637, 3.728, 1.699], [1.213, 10.105, 5.078], [6.839, 9.599, 0.383], [0.487, 6.553, 8.853], [5.946, 10.286, 8.563], [1.525, 4.76, 6.747], [8.949, 8.369, 4.708], [6.713, 5.613, 3.78], [2.823, 5.175, 9.626], [3.648, 0.366, 4.968], [3.626, 6.159, 4.067], [3.982, 8.785, 4.037], [0.344, 4.011, 10.247], [3.343, 0.625, 10.27], [9.445, 10.025, 9.93], [1.144, 8.404, 2.274]], "Zr": [[2.944, 9.205, 5.87], [5.291, 0.74, 7.018], [10.535, 2.675, 8.911], [6.471, 4.256, 7.92], [3.065, 4.411, 3.07], [2.791, 9.546, 9.254], [10.707, 10.516, 0.897], [8.452, 6.276, 4.565], [7.65, 0.113, 9.549], [0.846, 6.789, 6.815], [10.045, 8.32, 9.116], [7.726, 5.922, 10.391], [5.629, 10.236, 3.952], [8.081, 2.861, 0.667], [4.696, 5.124, 10.681], [5.255, 6.094, 5.295], [5.65, 8.018, 8.086], [3.183, 3.901, 7.85], [4.83, 1.317, 0.698], [0.027, 3.966, 5.395], [8.138, 9.002, 6.472], [1.663, 0.903, 3.772], [3.056, 7.631, 2.616], [6.848, 3.445, 4.29], [0.048, 8.76, 3.968], [10.527, 4.599, 2.195], [1.974, 2.39, 0.239], [9.101, 1.477, 3.326]]}}, "run_times": ["melt and quench on the learned potential PET-MAD-S 1.6 (with VASP's single points, to correct its pressure), 6 runs (97 to 102 atoms): 6,710 to 9,706 s each on 4 vCPUs (AMD EPYC).", "r²SCAN+rVV10 relaxation in VASP, 6 runs (97 to 102 atoms): 257 to 945 s each on 16 vCPUs (AMD EPYC, Intel Xeon).", "r²SCAN response to a field in VASP, 4 runs (97 to 102 atoms): 1,031 to 1,952 s each on 16 vCPUs (AMD EPYC, Intel Xeon).", "r²SCAN+rVV10 force constants in VASP, 4 runs (97 to 102 atoms): 408 to 670 s each on 16 vCPUs (Intel Xeon).", "r²SCAN+rVV10 elastic constants in VASP, 6 runs (97 to 102 atoms): 753 to 1,122 s each on 16 vCPUs (AMD EPYC, Intel Xeon).", "HSE06 levels in VASP, 4 runs (97 to 102 atoms): 282 to 342 s each on 16 vCPUs (AMD EPYC, Intel Xeon).", "r²SCAN optical spectrum in VASP, 4 runs (97 to 102 atoms): 915 to 1,313 s each on 16 vCPUs (AMD EPYC)."]}